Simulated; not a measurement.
{"formula": "Ba6Pd2I3Br", "space_group": "C2/m", "property": "electric field gradients and quadrupole couplings", "method": {"name": "r²SCAN+rVV10", "program": "dft", "known_error": "In our tests on 74 crystals, none a known magnet or with a U, 83 quadrupole couplings lay typically 10% from the measured ones, but small ones can be far off, and in four salts with nearly degenerate d orbitals Fe's Mössbauer splittings were mostly 1.6 to 3 times too large."}, "notes": ["The gradients are for atoms at rest. Vzz is the tensor's principal value of largest size. A coupling is the size of eQVzz/h, for the isotope's tabulated quadrupole moment Q (Stone, IAEA, INDC(NDS)-0833, 2021). A site's number counts its element's sites in the structure's order.", "Spin–orbit coupling is left out, which can move the gradients at and beside I. In our tests it moved some heavy elements' by next to nothing, and Bi's in Bi₂Se₃ by over half.", "The gradients are those of the magnetic state, whose order, uneven filling of the orbitals or slight distortion can give a site a gradient or an asymmetry that the structure's symmetry forbids. Where it makes a site's atoms differ, the largest is given. An NQR line leaves out the hyperfine field of that order, which would split it.", "The remaining notes are on the crystal's structure and ground state.", "Without a U, r²SCAN+rVV10 can turn an insulating oxide or halide with moments into a metal."], "caution": "The crystal's structure or ground state is in some doubt; see the notes after the results.", "structure": {"cell": {"a": 8.103, "b": 13.991, "c": 8.909, "beta": 107.51}, "sites": [["Ba", "4i", 0.2145, 0, 0.207], ["Ba", "8j", 0.247, 0.3226, 0.2107], ["Pd", "4g", 0, 0.1676, 0], ["I", "2c", 0, 0, 0.5], ["I", "4h", 0, 0.3416, 0.5], ["Br", "2b", 0, 0.5, 0]], "relaxed_in": "r²SCAN+rVV10", "starting_structure": "a calculated one from the Alexandria database"}, "values": {"sites": {"Ba1": {"Vzz_1e21_V_per_m2": 3.35, "asymmetry": 0.66, "isotope": "137Ba", "quadrupole_coupling_size_MHz": 19.1, "highest_NQR_line_MHz": 10.2}, "Ba2": {"Vzz_1e21_V_per_m2": 3.67, "asymmetry": 0.35, "isotope": "137Ba", "quadrupole_coupling_size_MHz": 21.0, "highest_NQR_line_MHz": 10.7}, "Pd": {"Vzz_1e21_V_per_m2": null}, "I1": {"Vzz_1e21_V_per_m2": 3.96, "asymmetry": 0.75, "isotope": "127I", "quadrupole_coupling_size_MHz": 65.8, "highest_NQR_line_MHz": 18.2}, "I2": {"Vzz_1e21_V_per_m2": 3.62, "asymmetry": 0.22, "isotope": "127I", "quadrupole_coupling_size_MHz": 60.2, "highest_NQR_line_MHz": 17.9}, "Br": {"Vzz_1e21_V_per_m2": 2.24, "asymmetry": 0.05, "Vzz_axis": "at 62° to its shortest bond (to Ba)", "isotope": "79Br", "quadrupole_coupling_size_MHz": 16.7, "highest_NQR_line_MHz": 8.36}}}, "ground_state": {"method": "r²SCAN+rVV10", "program": "dft", "energy_above_hull_meV_per_atom": 15, "magnetic_order": "ferromagnetic", "kind_of_order_is_decided_in_this_method": false}, "notes_on_the_results": {"notes": ["In 10²¹ V/m², Vzz comes out as −4.6 (asymmetry 0.07) at Pd. That isn't given as a value, since it's what is left of large parts that cancel, on which our codes have disagreed.", "By Löwdin's projections, Br's p orbital along the axis of Vzz holds 1.80 electrons, and the two across it 1.79 each on average. These counts move charge from anions to cations, so they compare only between sites with like neighbours, and to about 0.03 electron. In our tests an imbalance of under 0.2 electron followed the gradient poorly.", "At Ba1, Ba2, I1 and I2, a coarser mesh of k-points may change the gradient by up to a quarter, or by 0.04 × 10²¹ V/m² where it is small.", "The remaining notes are on the crystal's structure and ground state.", "The magnetic order is undecided, since a rougher run with opposed spins, which are slight within the atomic spheres, ended near or below parallel spins and wasn't followed up. DFT often gives a metal weak moments that the real one lacks, so this one's may not be real."]}, "run_times": {"this_property": ["r²SCAN+rVV10 single point with electric field gradients, 2 runs (12 atoms, spin-polarised): 73 s (192 k-points) and 93 s (448 k-points) on 16 vCPUs.", "r²SCAN+rVV10 single point (12 atoms, 192 k-points, spin-polarised): 1.7 min on 16 vCPUs (Intel Xeon).", "Together these used 71 vCPU-minutes."]}}